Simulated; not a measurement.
{"series": "Metals through graphene with no defect", "what_changes": "the metal", "about": "These values are gathered from the members' own records, and the series may have further members that aren't given here. A pair of members is compared in the methods that have both. The methods disagree on it if two put it in opposite orders, each by more than any stated margin, and it's otherwise too close to tell if one is within that margin. Signs are counted likewise. A percentage is null where the mean size is within the margin. Agreement between methods doesn't show that they're right.", "quantities": [{"quantity": "the barrier for one neutral atom to pass through, from where it lands on the upper face (0 where it falls into the opening; a low one can hide a deep trap, as it leaves out the energy to get away), in eV", "methods_and_checks": ["Plane-wave PAW DFT in our DFT code, on a neutral, free-standing sheet. r²SCAN+rVV10 (in TaS₂ and NbS₂, rev-vdW-DF2) relaxed the minima and paths, which the learned potential PET-MAD-S 1.6 proposed, and the other functionals are single points at its structures. The barriers are unchecked, as we found no measured one for a metal's passage through a known opening. Against related measurements, mostly on supported sheets or bulk crystals, r²SCAN+rVV10 missed two of our marks. Taking a top under the free atom's energy plus 0.3 eV as passable, it gave 4 of 5 reported outcomes (3 of them inferred with DFT's help), but not the only one that was blocked, Au at bilayer silica. For K on graphene it gave a binding 46% (0.46 eV) stronger, and a height just over 7% lower, than those on graphite, against marks of 25% and 7%. It met our marks on 6 bond lengths in graphene's holes (1.2% off on average; 4 are EXAFS fits of N-doped carbon powders) and on adatoms' sites and magnetism (5 of 6 right, but not Co's site). The search can miss a lower path or minimum. A second one, with other random starts and twice the effort, moved 5 of 58 random cases' barriers by over 0.1 eV: one down by 0.4 eV (53%), and four up by 8 to 14%. Another learned potential led DFT to a barrier over 0.1 eV lower in 2 of 27 (by 4 to 5%), and to such a deeper minimum in 1 of 28 (by 7% of its binding). Cells about twice as large moved 10 barriers by 0.05 eV on average (1.5% of their mean, but 45% of the smallest), and their binding energies by up to 7%, though the cases that depend most on the k-mesh weren't among them. In 4 cases VASP, on the same structures, differed by up to 0.02 eV in the barrier (at most 8%) and up to 0.13 eV in the binding energy (29% of that one)."], "members": [{"member": "Li", "r²SCAN+rVV10": 7.58, "HSE06+rVV10": 7.54, "rev-vdW-DF2": 7.52, "RPBE": 7.66}, {"member": "Na", "note": "The finer k-mesh moved r²SCAN+rVV10's binding energy from 0.71 to 0.92 eV, so it probably depends on the cell's size too.", "r²SCAN+rVV10": 13.24, "HSE06+rVV10": 13.88, "rev-vdW-DF2": 12.62, "RPBE": 12.27}, {"member": "Mg", "r²SCAN+rVV10": 10.17, "HSE06+rVV10": 10.87, "rev-vdW-DF2": 10.05, "RPBE": 9.89}, {"member": "Al", "note": "The finer k-mesh moved r²SCAN+rVV10's binding energy from 0.87 to 1.07 eV, so it probably depends on the cell's size too.", "r²SCAN+rVV10": 8.5, "HSE06+rVV10": 9.14, "rev-vdW-DF2": 8.41, "RPBE": 8.01}, {"member": "K", "note": "In r²SCAN+rVV10 the cell's moment is 0 μB at the upper landing and 3 at the top, so the barrier assumes that the spin changes freely on the way.", "r²SCAN+rVV10": 16.15, "HSE06+rVV10": 16.91, "rev-vdW-DF2": 15.59, "RPBE": 15.23}, {"member": "Ca", "note": "In r²SCAN+rVV10 the cell's moment is 2 μB at the upper landing and 0 at the top, so the barrier assumes that the spin changes freely on the way. The finer k-mesh moved r²SCAN+rVV10's binding energy from 1.00 to 1.19 eV, so it probably depends on the cell's size too.", "r²SCAN+rVV10": 11.41, "HSE06+rVV10": 12.02, "rev-vdW-DF2": 10.78, "RPBE": 10.38}, {"member": "Sc", "note": "In r²SCAN+rVV10 the cell's moment is 3 μB at the upper landing and 1 at the top, so the barrier assumes that the spin changes freely on the way.", "r²SCAN+rVV10": 7.37, "HSE06+rVV10": 7.76, "rev-vdW-DF2": 7.1, "RPBE": 6.65}, {"member": "Ti", "note": "In r²SCAN+rVV10 the cell's moment is 3 μB at the upper landing and 2 at the top, so the barrier assumes that the spin changes freely on the way.", "r²SCAN+rVV10": 6.72, "HSE06+rVV10": 7.28, "rev-vdW-DF2": 6.29, "RPBE": 6.07}, {"member": "V", "note": "In r²SCAN+rVV10 the cell's moment is 5 μB at the upper landing and 1 at the top, so the barrier assumes that the spin changes freely on the way.", "r²SCAN+rVV10": 6.71, "HSE06+rVV10": 7.31, "rev-vdW-DF2": 6.17, "RPBE": 6.07}, {"member": "Cr", "note": "In r²SCAN+rVV10 the cell's moment is 6 μB at the upper landing and 2 at the top, so the barrier assumes that the spin changes freely on the way.", "r²SCAN+rVV10": 7.92, "HSE06+rVV10": 8.75, "rev-vdW-DF2": 7.14, "RPBE": 7.08}, {"member": "Mn", "note": "In r²SCAN+rVV10 the cell's moment is 5 μB at the upper landing and 1 at the top, so the barrier assumes that the spin changes freely on the way. The finer k-mesh moved r²SCAN+rVV10's binding energy from 0.29 to 0.41 eV, so it probably depends on the cell's size too.", "r²SCAN+rVV10": 8.27, "HSE06+rVV10": 9.26, "rev-vdW-DF2": 7.08, "RPBE": 7.13}, {"member": "Fe", "note": "In r²SCAN+rVV10 the cell's moment is 4 μB at the upper landing and 2 at the top, so the barrier assumes that the spin changes freely on the way.", "r²SCAN+rVV10": 7.34, "HSE06+rVV10": 8.39, "rev-vdW-DF2": 6.48, "RPBE": 6.44}, {"member": "Co", "note": "In r²SCAN+rVV10 the cell's moment is 3 μB at the upper landing and 1 at the top, so the barrier assumes that the spin changes freely on the way.", "r²SCAN+rVV10": 7.87, "HSE06+rVV10": 8.92, "rev-vdW-DF2": 6.99, "RPBE": 6.94}, {"member": "Ni", "r²SCAN+rVV10": 8.36, "HSE06+rVV10": 9.19, "rev-vdW-DF2": 8.19, "RPBE": 7.92}, {"member": "Cu", "r²SCAN+rVV10": 8.56, "HSE06+rVV10": 9.47, "rev-vdW-DF2": 8.3, "RPBE": 8.11}, {"member": "Zn", "r²SCAN+rVV10": 10.41, "HSE06+rVV10": 11.11, "rev-vdW-DF2": 10.36, "RPBE": 10.25}, {"member": "Ga", "note": "The finer k-mesh moved r²SCAN+rVV10's binding energy from 0.78 to 0.98 eV, so it probably depends on the cell's size too.", "r²SCAN+rVV10": 9.89, "HSE06+rVV10": 10.5, "rev-vdW-DF2": 9.78, "RPBE": 9.4}, {"member": "Sr", "note": "In r²SCAN+rVV10 the cell's moment is 2 μB at the upper landing and 0 at the top, so the barrier assumes that the spin changes freely on the way. The finer k-mesh moved r²SCAN+rVV10's binding energy from 1.05 to 1.25 eV, so it probably depends on the cell's size too.", "r²SCAN+rVV10": 13.26, "HSE06+rVV10": 13.82, "rev-vdW-DF2": 12.53, "RPBE": 12.07}, {"member": "Y", "note": "In r²SCAN+rVV10 the cell's moment is 3 μB at the upper landing and 1 at the top, so the barrier assumes that the spin changes freely on the way.", "r²SCAN+rVV10": 8.83, "HSE06+rVV10": 9.26, "rev-vdW-DF2": 8.45, "RPBE": 7.92}, {"member": "Zr", "note": "In r²SCAN+rVV10 the cell's moment is 3 μB at the upper landing and 1 at the top, so the barrier assumes that the spin changes freely on the way.", "r²SCAN+rVV10": 7.2, "HSE06+rVV10": 7.57, "rev-vdW-DF2": 6.77, "RPBE": 6.46}, {"member": "Nb", "note": "In r²SCAN+rVV10 the cell's moment is 5 μB at the upper landing and 3 at the top, so the barrier assumes that the spin changes freely on the way.", "r²SCAN+rVV10": 6.82, "HSE06+rVV10": 7.21, "rev-vdW-DF2": 6.21, "RPBE": 6.16}, {"member": "Mo", "note": "In r²SCAN+rVV10 the cell's moment is 6 μB at the upper landing and 2 at the top, so the barrier assumes that the spin changes freely on the way.", "r²SCAN+rVV10": 7.32, "HSE06+rVV10": 7.73, "rev-vdW-DF2": 6.35, "RPBE": 6.62}, {"member": "Ru", "r²SCAN+rVV10": 7.67, "HSE06+rVV10": 8.49, "rev-vdW-DF2": 7.3, "RPBE": 7.24}, {"member": "Rh", "note": "In r²SCAN+rVV10 the cell's moment is 1 μB at the upper landing and 3 at the top, so the barrier assumes that the spin changes freely on the way.", "r²SCAN+rVV10": 8.46, "HSE06+rVV10": 9.33, "rev-vdW-DF2": 8.14, "RPBE": 7.94}, {"member": "Pd", "r²SCAN+rVV10": 10.48, "HSE06+rVV10": 11.33, "rev-vdW-DF2": 9.86, "RPBE": 9.72}, {"member": "Ag", "r²SCAN+rVV10": 11.24, "HSE06+rVV10": 12.07, "rev-vdW-DF2": 10.77, "RPBE": 10.78}, {"member": "Cd", "r²SCAN+rVV10": 12.85, "HSE06+rVV10": 13.5, "rev-vdW-DF2": 12.65, "RPBE": 12.71}, {"member": "In", "note": "The finer k-mesh moved r²SCAN+rVV10's binding energy from 0.74 to 0.94 eV, so it probably depends on the cell's size too.", "r²SCAN+rVV10": 11.9, "HSE06+rVV10": 12.29, "rev-vdW-DF2": 11.85, "RPBE": 11.73}, {"member": "Sn", "r²SCAN+rVV10": 10.75, "HSE06+rVV10": 11.06, "rev-vdW-DF2": 10.52, "RPBE": 10.35}, {"member": "Sb", "note": "In r²SCAN+rVV10 the cell's moment is 3 μB at the upper landing and 1 at the top, so the barrier assumes that the spin changes freely on the way.", "r²SCAN+rVV10": 11.69, "HSE06+rVV10": 11.94, "rev-vdW-DF2": 11.15, "RPBE": 11.28}, {"member": "Cs", "r²SCAN+rVV10": 19.3, "HSE06+rVV10": 19.92, "rev-vdW-DF2": 18.45, "RPBE": 18.1}, {"member": "Hf", "r²SCAN+rVV10": 6.28, "HSE06+rVV10": 6.84, "rev-vdW-DF2": 6.2, "RPBE": 5.88}, {"member": "W", "note": "In r²SCAN+rVV10 the cell's moment is 6 μB at the upper landing and 0 at the top, so the barrier assumes that the spin changes freely on the way.", "r²SCAN+rVV10": 5.72, "HSE06+rVV10": 6.17, "rev-vdW-DF2": 5.02, "RPBE": 5.22}, {"member": "Re", "note": "In r²SCAN+rVV10 the cell's moment is 5 μB at the upper landing and 1 at the top, so the barrier assumes that the spin changes freely on the way.", "r²SCAN+rVV10": 5.7, "HSE06+rVV10": 6.29, "rev-vdW-DF2": 5.16, "RPBE": 5.35}, {"member": "Ir", "r²SCAN+rVV10": 6.99, "HSE06+rVV10": 7.74, "rev-vdW-DF2": 6.61, "RPBE": 6.48}, {"member": "Pt", "r²SCAN+rVV10": 9.12, "HSE06+rVV10": 9.92, "rev-vdW-DF2": 8.66, "RPBE": 8.42}, {"member": "Au", "r²SCAN+rVV10": 10.53, "HSE06+rVV10": 11.15, "rev-vdW-DF2": 10.06, "RPBE": 9.91}, {"member": "Pb", "r²SCAN+rVV10": 13.05, "HSE06+rVV10": 13.3, "rev-vdW-DF2": 12.59, "RPBE": 12.48}, {"member": "Bi", "r²SCAN+rVV10": 13.95, "HSE06+rVV10": 14.26, "rev-vdW-DF2": 13.14, "RPBE": 13.27}], "agreement": {"margin": 0.1, "all methods": {"on_each_member's_sign": {"agree": 39, "disagree": 0}, "on_each_pair's_order": {"agree": 673, "disagree": 36, "too_close_to_tell": 32}}, "HSE06+rVV10 against r²SCAN+rVV10": {"on_each_member's_sign": {"agree": 39, "disagree": 0}, "on_each_pair's_order": {"agree": 700, "disagree": 10, "too_close_to_tell": 31}, "mean_difference": 0.613, "mean_absolute_difference_as_percent_of_the_mean_size": 6.4, "mean_absolute_difference_in_changes_between_members_as_percent_of_their_mean_size": 8.4}, "rev-vdW-DF2 against r²SCAN+rVV10": {"on_each_member's_sign": {"agree": 39, "disagree": 0}, "on_each_pair's_order": {"agree": 694, "disagree": 14, "too_close_to_tell": 33}, "mean_difference": -0.469, "mean_absolute_difference_as_percent_of_the_mean_size": 4.9, "mean_absolute_difference_in_changes_between_members_as_percent_of_their_mean_size": 10.1}, "RPBE against r²SCAN+rVV10": {"on_each_member's_sign": {"agree": 39, "disagree": 0}, "on_each_pair's_order": {"agree": 698, "disagree": 15, "too_close_to_tell": 28}, "mean_difference": -0.615, "mean_absolute_difference_as_percent_of_the_mean_size": 6.4, "mean_absolute_difference_in_changes_between_members_as_percent_of_their_mean_size": 10.4}}}, {"quantity": "the atom's binding energy in the deepest minimum that was found at the opening with the sheet's atoms in their places, from the free atom (positive where it binds), in eV", "methods_and_checks": ["Plane-wave PAW DFT in our DFT code, on a neutral, free-standing sheet. r²SCAN+rVV10 (in TaS₂ and NbS₂, rev-vdW-DF2) relaxed the minima and paths, which the learned potential PET-MAD-S 1.6 proposed, and the other functionals are single points at its structures. The barriers are unchecked, as we found no measured one for a metal's passage through a known opening. Against related measurements, mostly on supported sheets or bulk crystals, r²SCAN+rVV10 missed two of our marks. Taking a top under the free atom's energy plus 0.3 eV as passable, it gave 4 of 5 reported outcomes (3 of them inferred with DFT's help), but not the only one that was blocked, Au at bilayer silica. For K on graphene it gave a binding 46% (0.46 eV) stronger, and a height just over 7% lower, than those on graphite, against marks of 25% and 7%. It met our marks on 6 bond lengths in graphene's holes (1.2% off on average; 4 are EXAFS fits of N-doped carbon powders) and on adatoms' sites and magnetism (5 of 6 right, but not Co's site). The search can miss a lower path or minimum. A second one, with other random starts and twice the effort, moved 5 of 58 random cases' barriers by over 0.1 eV: one down by 0.4 eV (53%), and four up by 8 to 14%. Another learned potential led DFT to a barrier over 0.1 eV lower in 2 of 27 (by 4 to 5%), and to such a deeper minimum in 1 of 28 (by 7% of its binding). Cells about twice as large moved 10 barriers by 0.05 eV on average (1.5% of their mean, but 45% of the smallest), and their binding energies by up to 7%, though the cases that depend most on the k-mesh weren't among them. In 4 cases VASP, on the same structures, differed by up to 0.02 eV in the barrier (at most 8%) and up to 0.13 eV in the binding energy (29% of that one)."], "members": [{"member": "Li", "r²SCAN+rVV10": 1.38, "HSE06+rVV10": 1.32, "rev-vdW-DF2": 1.31, "RPBE": 1.03}, {"member": "Na", "note": "The finer k-mesh moved r²SCAN+rVV10's binding energy from 0.71 to 0.92 eV, so it probably depends on the cell's size too.", "r²SCAN+rVV10": 0.92, "HSE06+rVV10": 0.8, "rev-vdW-DF2": 0.71, "RPBE": 0.44}, {"member": "Mg", "r²SCAN+rVV10": 0.14, "HSE06+rVV10": 0.17, "rev-vdW-DF2": 0.15, "RPBE": -0.05}, {"member": "Al", "note": "The finer k-mesh moved r²SCAN+rVV10's binding energy from 0.87 to 1.07 eV, so it probably depends on the cell's size too.", "r²SCAN+rVV10": 1.07, "HSE06+rVV10": 1.14, "rev-vdW-DF2": 1.14, "RPBE": 0.65}, {"member": "K", "r²SCAN+rVV10": 1.46, "HSE06+rVV10": 1.33, "rev-vdW-DF2": 1.25, "RPBE": 0.89}, {"member": "Ca", "note": "The finer k-mesh moved r²SCAN+rVV10's binding energy from 1.00 to 1.19 eV, so it probably depends on the cell's size too.", "r²SCAN+rVV10": 1.19, "HSE06+rVV10": 0.9, "rev-vdW-DF2": 0.91, "RPBE": 0.36}, {"member": "Sc", "r²SCAN+rVV10": 1.56, "HSE06+rVV10": 1.2, "rev-vdW-DF2": 1.55, "RPBE": 0.86}, {"member": "Ti", "r²SCAN+rVV10": 1.5, "HSE06+rVV10": 1.34, "rev-vdW-DF2": 1.76, "RPBE": 1.13}, {"member": "V", "r²SCAN+rVV10": 1.08, "HSE06+rVV10": 0.76, "rev-vdW-DF2": 1.26, "RPBE": 0.66}, {"member": "Cr", "r²SCAN+rVV10": 0.42, "HSE06+rVV10": 0.25, "rev-vdW-DF2": 0.41, "RPBE": -0.05}, {"member": "Mn", "note": "The finer k-mesh moved r²SCAN+rVV10's binding energy from 0.29 to 0.41 eV, so it probably depends on the cell's size too.", "r²SCAN+rVV10": 0.41, "HSE06+rVV10": 0.03, "rev-vdW-DF2": 0.2, "RPBE": -0.24}, {"member": "Fe", "r²SCAN+rVV10": 0.66, "HSE06+rVV10": 0.14, "rev-vdW-DF2": 0.54, "RPBE": -0.02}, {"member": "Co", "r²SCAN+rVV10": 0.82, "HSE06+rVV10": 0.27, "rev-vdW-DF2": 0.78, "RPBE": 0.14}, {"member": "Ni", "r²SCAN+rVV10": 1.19, "HSE06+rVV10": 0.57, "rev-vdW-DF2": 1.51, "RPBE": 0.75}, {"member": "Cu", "r²SCAN+rVV10": 0.63, "HSE06+rVV10": 0.25, "rev-vdW-DF2": 0.38, "RPBE": -0.1}, {"member": "Zn", "r²SCAN+rVV10": 0.15, "HSE06+rVV10": 0.15, "rev-vdW-DF2": 0.13, "RPBE": -0.1}, {"member": "Ga", "note": "The finer k-mesh moved r²SCAN+rVV10's binding energy from 0.78 to 0.98 eV, so it probably depends on the cell's size too.", "r²SCAN+rVV10": 0.98, "rev-vdW-DF2": 1.02, "RPBE": 0.48}, {"member": "Sr", "note": "The finer k-mesh moved r²SCAN+rVV10's binding energy from 1.05 to 1.25 eV, so it probably depends on the cell's size too.", "r²SCAN+rVV10": 1.25, "HSE06+rVV10": 1.01, "rev-vdW-DF2": 0.93, "RPBE": 0.36}, {"member": "Y", "r²SCAN+rVV10": 1.75, "HSE06+rVV10": 1.69, "rev-vdW-DF2": 1.7, "RPBE": 0.95}, {"member": "Zr", "r²SCAN+rVV10": 1.86, "HSE06+rVV10": 2.01, "rev-vdW-DF2": 2.15, "RPBE": 1.39}, {"member": "Nb", "r²SCAN+rVV10": 1.24, "HSE06+rVV10": 1.2, "rev-vdW-DF2": 1.47, "RPBE": 0.73}, {"member": "Mo", "r²SCAN+rVV10": 0.3, "HSE06+rVV10": 0.27, "rev-vdW-DF2": 0.35, "RPBE": -0.18}, {"member": "Ru", "r²SCAN+rVV10": 1.44, "HSE06+rVV10": 1.36, "rev-vdW-DF2": 1.83, "RPBE": 0.92}, {"member": "Rh", "r²SCAN+rVV10": 1.39, "HSE06+rVV10": 1.27, "rev-vdW-DF2": 1.77, "RPBE": 0.9}, {"member": "Pd", "r²SCAN+rVV10": 1.52, "HSE06+rVV10": 1.19, "rev-vdW-DF2": 1.3, "RPBE": 0.65}, {"member": "Ag", "r²SCAN+rVV10": 0.28, "HSE06+rVV10": 0.18, "rev-vdW-DF2": 0.16, "RPBE": -0.24}, {"member": "Cd", "r²SCAN+rVV10": 0.18, "HSE06+rVV10": 0.18, "rev-vdW-DF2": 0.14, "RPBE": -0.12}, {"member": "In", "note": "The finer k-mesh moved r²SCAN+rVV10's binding energy from 0.74 to 0.94 eV, so it probably depends on the cell's size too.", "r²SCAN+rVV10": 0.94, "HSE06+rVV10": 0.94, "rev-vdW-DF2": 0.94, "RPBE": 0.37}, {"member": "Sn", "r²SCAN+rVV10": 0.46, "HSE06+rVV10": 0.46, "rev-vdW-DF2": 0.47, "RPBE": -0.03}, {"member": "Sb", "r²SCAN+rVV10": 0.17, "HSE06+rVV10": 0.19, "rev-vdW-DF2": 0.18, "RPBE": -0.09}, {"member": "Cs", "r²SCAN+rVV10": 1.75, "HSE06+rVV10": 1.65, "rev-vdW-DF2": 1.53, "RPBE": 1.1}, {"member": "Hf", "r²SCAN+rVV10": 1.64, "HSE06+rVV10": 1.62, "rev-vdW-DF2": 1.62, "RPBE": 0.89}, {"member": "W", "r²SCAN+rVV10": 0.59, "HSE06+rVV10": 0.55, "rev-vdW-DF2": 0.68, "RPBE": 0.05}, {"member": "Re", "r²SCAN+rVV10": 0.16, "HSE06+rVV10": 0.01, "rev-vdW-DF2": 0.05, "RPBE": -0.55}, {"member": "Ir", "r²SCAN+rVV10": 1.19, "HSE06+rVV10": 1.17, "rev-vdW-DF2": 1.51, "RPBE": 0.65}, {"member": "Pt", "r²SCAN+rVV10": 1.75, "HSE06+rVV10": 1.6, "rev-vdW-DF2": 1.86, "RPBE": 1.09}, {"member": "Au", "r²SCAN+rVV10": 0.5, "HSE06+rVV10": 0.31, "rev-vdW-DF2": 0.37, "RPBE": -0.21}, {"member": "Pb", "r²SCAN+rVV10": 0.47, "HSE06+rVV10": 0.46, "rev-vdW-DF2": 0.47, "RPBE": -0.03}, {"member": "Bi", "r²SCAN+rVV10": 0.18, "HSE06+rVV10": 0.2, "rev-vdW-DF2": 0.18, "RPBE": -0.11}]}]}